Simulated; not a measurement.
{"formula": "Al5C3N", "space_group": "P6_3mc", "property": "point defect", "of": {"defect": "P on C's site", "site": ["C", "2a", 0, 0, 0.3455]}, "method": {"name": "HSE06 supercell at one k-point, with the atoms held where r²SCAN left them after a search in PBEsol, and corrected for its size", "program": "VASP 6.6.1, with our DFT code for the band gap and the permittivities, and pydefect 0.10.1 for the correction", "known_error": "Twenty donors' levels were 0.13 eV from measured ones on average, but the eight deeper than 0.1 eV were 0.3 off and the worst 1.2."}, "notes": ["Only the nearest neighbours are listed, so longer bonds may be left out.", "The remaining notes are on the crystal's structure and ground state.", "A real form can lie above another if it is made at high pressure or temperature. DFT can also misrank two forms, as r²SCAN puts rutile above anatase, and hcp Co above bcc.", "The gap in r²SCAN is typically 20 to 30% too narrow, by our tests."], "caution": "Some of these results are doubtful; see the notes after them.", "values": {"host_band_gap_eV": 1.63, "stable_charges": [1, 0], "transition_levels": [{"charges": "+1/0", "above_valence_band_eV": 1.54, "below_conduction_band_eV": 0.09}]}, "structure": {"cell": {"a": 3.289, "c": 21.682}, "sites": [["Al", "2a", 0, 0, 0], ["Al", "2a", 0, 0, 0.1883], ["Al", "2b", "1/3", "2/3", 0.0846], ["Al", "2b", "1/3", "2/3", 0.3028], ["Al", "2b", "1/3", "2/3", 0.8946], ["C", "2a", 0, 0, 0.0985], ["C", "2a", 0, 0, 0.3455], ["C", "2b", "1/3", "2/3", 0.9817], ["N", "2b", "1/3", "2/3", 0.218]], "relaxed_in": "r²SCAN", "starting_structure": "a measured one from the Crystallography Open Database"}, "ground_state": {"method": "r²SCAN", "program": "our DFT code", "energy_above_hull_meV_per_atom": 55, "magnetic_order": "none"}, "notes_on_the_results": {"notes": ["Charges from +1 to −1 were calculated, in a supercell of 126 atoms whose images lie 8.7 Å apart. There, at one mean-value k-point, away from Γ, VASP relaxed ten defect structures with PBEsol, and then, with r²SCAN, the best at each charge that the defect held. A relaxation stops, often at its first step in the second functional, once it is predicted to gain under 4 meV more in the first or 8 meV in the second, and that gain is counted. One that runs out of steps may have up to 50 meV left. The size correction (after Kumagai and Oba) uses a static permittivity of 13.8 to 14.4 by axis. Of three sites it is on the one that is lowest at a charge of +1, by 0.38 and 0.46 eV in PBEsol. Its other charges were started only there, and on another site its levels may differ.", "VASP then ran HSE06 on three of the defect's structures and on the perfect cell, with the atoms held. Those are the states that were stable in r²SCAN or might become so, and the hybrid hasn't tested any other charge. The valence-band top is the perfect cell's highest level, moved by r²SCAN's step from its k-point to the true top, and the gap of 1.6 eV is HSE06's by our DFT code.", "As the Fermi level rises through the gap, the defect's charge goes from +1 to 0. (+1/0) lies 1.54 eV above the valence-band top and 0.09 eV below the conduction-band bottom. No negative state was found to be stable in the gap (though the crossing (0/−1) lies only 0.42 eV inside the conduction band).", "Counting from the valence-band top, the study from r²SCAN's energies, in the same gap, has (+1/0) at 1.62 eV.", "At a charge of +1, it has 6 Al at 2.35 to 2.41 Å, where C had 6 Al at 2.11 to 2.18 Å. At a charge of 0, with one unpaired electron, it has 6 Al at 2.34 to 2.43 Å, where C had 6 Al at 2.11 to 2.18 Å.", "Not every starting structure settled in the search for a distortion that traps an electron at a charge of +1, so a lower state at a charge of 0 may have been missed.", "The remaining notes are on the crystal's structure and ground state.", "Another structure of this formula, one from the Materials Project in space group P6_3/mmc, lies 9 meV per atom below the crystal."]}, "run_times": {"this_property": ["Our DFT code, r²SCAN single point (18 atoms, 98 k-points): 10 s on 4 vCPUs (AMD EPYC).", "Our DFT code, HSE06 single point (18 atoms, 128 k-points): 36 s on 16 vCPUs (AMD EPYC).", "Our DFT code, r²SCAN single point with band energies (18 atoms, 162 k-points, bands at 4 k-points): 32 s on 4 vCPUs (Intel Xeon).", "Our DFT code, r²SCAN DFPT Γ-point phonons, permittivity and Born charges with their ground state (18 atoms, 128 k-points, further k-points of its own for the field's response): 39 s on 16 vCPUs (AMD EPYC).", "pydefect, finite-size charge corrections, 16 runs: 2 to 5 s each on 4 vCPUs, summing to 48 s.", "Its runs, timed or not, include those on the perfect crystal, and the semilocal search for the defect's structures."]}}